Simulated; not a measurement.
{"formula": "Pb4Fe3O8Br", "space_group": "P4/mmm", "property": "effective masses", "method": {"name": "r²SCAN+U without spin–orbit coupling or phonons, as the bare bands' conductivity masses, averaged over each edge's carriers at 300 K", "program": "The DFT code and BoltzTraP2 26.3.1", "known_error": "We have no test on magnets, whose masses depend strongly on the functional and the U."}, "notes": ["A carrier's mass is the harmonic mean over directions.", "The distance to the next band is the least at one k-point, among the states within 0.1 eV of the edge.", "Spin–orbit coupling on its heavy atoms can change the masses markedly.", "The moments are held in their order, which a real crystal may have lost at 300 K. Another order, even of nearly the same energy, can halve or double a heavy mass.", "Values are capped at 50 mₑ. A heavier mass is only rough, and the interpolation's noise can make it far too light.", "These masses can depend strongly on the U, and with the same U two codes differed by a quarter in one of our tests. Real carriers in such a crystal may hop as small polarons, which are left out.", "The remaining notes are on the crystal's structure and ground state.", "In our tests on oxides, the gap in r²SCAN with a U missed measured ones by 0.5 eV on average, and was about as often too wide as too narrow.", "With spin–orbit coupling a gap in r²SCAN+U is usually too narrow, so it needn't be nearer the real one than the gap without.", "r²SCAN+U can choose the wrong magnetic order, or give one to a crystal that really has none."], "caution": "Some of these results are doubtful; see the notes after them.", "values": {"electron_mass_mₑ": 1.9, "electron_masses_by_direction_mₑ": {"in the ab plane": 1.4, "along c": 7.2}, "electron_density_of_states_mass_mₑ": 1.9, "effective_density_of_conduction_states_at_300_K_per_cm3": 6.7e+19, "distance_to_the_next_conduction_band_of_its_spin_eV": 0.0, "hole_mass_mₑ": 1.1, "hole_masses_by_direction_mₑ": {"in the ab plane": 0.72, "along c": "over 50"}, "hole_density_of_states_mass_mₑ": 2.4, "effective_density_of_valence_states_at_300_K_per_cm3": 9.2e+19, "distance_to_the_next_valence_band_of_its_spin_eV": 0.0}, "structure": {"cell": {"a": 3.933, "c": 15.661}, "sites": [["Pb", "2g", 0, 0, 0.1131], ["Pb", "2g", 0, 0, 0.3704], ["Fe", "1c", 0.5, 0.5, 0], ["Fe", "2h", 0.5, 0.5, 0.2499], ["O", "2f", 0, 0.5, 0], ["O", "2h", 0.5, 0.5, 0.1311], ["O", "4i", 0, 0.5, 0.2811], ["Br", "1d", 0.5, 0.5, 0.5]], "relaxed_in": "r²SCAN+U (U = 2.5 eV on Fe)", "starting_structure": "a calculated one from the Materials Cloud three-dimensional crystals database, as copied in the data set Massive Atomic Diversity"}, "ground_state": {"method": "r²SCAN+U", "program": "dft", "energy_above_hull_meV_per_atom": 22, "magnetic_order": "antiferromagnetic"}, "notes_on_the_results": {"notes": ["Holes: 0.72 mₑ in the ab plane and 180 along c, with a harmonic mean of 1.09. Their density-of-states mass, with all bands and valleys, is 2.38 mₑ. Two bands of one spin meet at the edge.", "HSE06 puts a band edge in another valley, so the masses may differ from these.", "The magnetic cell is twice as large as the crystal's primitive cell. That folds the bands, so the next band can be the same one, brought from another wavevector.", "The remaining notes are on the crystal's structure and ground state.", "In rougher runs, whose k-points may differ, another magnetic order has nearly the lowest one's energy, and a gap in r²SCAN+U that is about 0.3 eV narrower.", "The ground state's band edges weren't searched for again with spin–orbit coupling, so its gap with that may be too wide."]}, "run_times": {"this_property": ["r²SCAN+U single point with band energies, 7 runs (32 atoms, 100 k-points, spin-polarised): from 21 s (bands at 1 k-point) to 2.9 min (bands at 320 k-points) on 16 vCPUs (AMD EPYC), summing to 9.3 min.", "BoltzTraP2, band interpolation and Boltzmann transport (32 atoms, 28 bands, 233 irreducible k-points): 11 s on 4 vCPUs (Intel Xeon).", "Together these used 2.5 vCPU-hours."]}}